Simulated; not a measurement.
{"formula": "HfZrCO", "space_group": "R3m", "property": "orbital make-up of the electronic states", "method": {"name": "r²SCAN, with Löwdin's projections of the states", "program": "our DFT code", "known_error": "In our tests on 61 crystals, our DFT code and VASP agreed within 0.05 eV on a centre and 1 point on a share nine times in ten, but another choice of orbitals often changes a share by 10 to 60% of itself, and typically moves a centre by 0.1 eV, or by 0.3 for an early metal's d and 0.7 for a metal's p."}, "notes": ["Our DFT code projects the states on free atoms' orbitals, made orthogonal by Löwdin's method, and our own script averages over energy, so counts and shares are approximate.", "A shell's centre is the mean energy of the middle 80% of its filled states, over all its element's atoms, and its marks are the means around their 10% and 90% points. Its count includes its share of the bonds, so a formally empty shell has one too.", "What a shell has below the lowest energy that is counted, as in the 2s bands of N, O and F, is left out, so its count can be short.", "Energies are from the Fermi level, and states are counted down to −12 eV. A shell may have gaps between its marks, so its centre is a mean and needn't be a level. Weight in a distant band can pull a mark far out, and the centre too.", "Densities of states are of both spins, and are converged to about 5%, except beside narrow peaks and in dips. Those at the Fermi level are averaged over about 0.1 eV, so beside a steep edge they take in its tail.", "The rest of the states lies in shells that aren't named, such as most elements' outer s, or in no orbital, as between the atoms. Most metals' empty p shells aren't projected on, so their neighbours' counts and shares take in part of that weight.", "These states are calculated without spin–orbit coupling, which would split Hf 5d."], "structure": {"cell": {"a": 3.26, "c": 16.213}, "sites": [["Hf", "3a", 0, 0, 0], ["Zr", "3a", 0, 0, 0.4855], ["C", "3a", 0, 0, 0.7398], ["O", "3a", 0, 0, 0.2456]], "relaxed_in": "r²SCAN", "starting_structure": "a calculated one, made by putting other elements into a structure from the Materials Project or the Crystallography Open Database and relaxing it with the learned potential PET-OMat"}, "values": {"filled_shells": {"Hf 5d": {"electrons_per_atom": 2.6, "centre_eV": -4.44, "lower_mark_eV": -9.5, "upper_mark_eV": -0.8}, "Zr 4d": {"electrons_per_atom": 2.7, "centre_eV": -3.86, "lower_mark_eV": -8.7, "upper_mark_eV": -0.5}, "C 2p": {"electrons_per_atom": 3.3, "centre_eV": -4.14, "lower_mark_eV": -5.5, "upper_mark_eV": -3.1}, "O 2p": {"electrons_per_atom": 4.9, "centre_eV": -6.91, "lower_mark_eV": -7.8, "upper_mark_eV": -4.8}}, "states_at_the_fermi_level_per_eV_per_atom": 0.25, "mean_states_per_eV_per_atom_in_ranges_from_the_fermi_level": {"−1.5 to 0 eV": 0.24, "−0.3 to 0 eV": 0.26, "0 to 0.3 eV": 0.27, "0 to 1.5 eV": 0.35}, "shares_at_the_fermi_level_percent": {"Zr 4d": 50, "Hf 5d": 33, "O 2p": 7, "C 2p": 6, "the rest": 4}, "states_at_the_fermi_level_per_eV_per_atom_of_its_element": {"Hf 5d": 0.32, "Zr 4d": 0.49, "C 2p": 0.058, "O 2p": 0.072}}, "ground_state": {"method": "r²SCAN", "program": "our DFT code", "energy_above_hull_meV_per_atom": 80, "magnetic_order": "none"}, "notes_on_the_results": {"notes": ["Within 1.5 eV of the Fermi level the density of states, per eV and atom and averaged over about 0.1 eV, is highest (0.51) at the upper end of that range. Within 1.5 eV of the Fermi level it is lowest (0.19) at the lower end of that range."]}, "run_times": {"this_property": ["Our DFT code, r²SCAN single point with density of states (4 atoms, 13×13×13 k-mesh, 24×24×24 k-mesh for the density of states): 22 s on 16 vCPUs (AMD EPYC)."]}}